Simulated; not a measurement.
{"title": "Inhibitor's displacement, on α-cristobalite SiO₂(101) with 4.9 single silanols per nm²: first SiMe₃(NMe₂) binds at O–H and loses NMe₂ as HNMe₂; and in this step Hf(NEtMe)₄ displaces the grafted silyl group, which leaves with NEtMe", "sort": "inhibitor's displacement", "process": "Steps of this sort occur in area-selective deposition. These molecules and this surface are one of many combinations that were calculated for comparison, and need not be a working process.", "equation": "O–SiMe₃* + Hf(NEtMe)₄ → O–Hf(NEtMe)₃* + SiMe₃(NEtMe)", "notation": "A star marks what is bound to the surface. The atoms before a grafted atom count the surface's hydrogens that its ligands have taken, and it may be bonded to more. Me is methyl, NMe₂ is dimethylamido and NEtMe is ethylmethylamido.", "surface": "α-cristobalite SiO₂(101) with 4.9 single silanols per nm², carrying the product of O–H* + SiMe₃(NMe₂) → O–SiMe₃* + HNMe₂. Its Si atom is bonded to one O of the face's own", "molecules": ["SiMe₃(NMe₂), (dimethylamino)trimethylsilane (DMATMS)", "Hf(NEtMe)₄, tetrakis(ethylmethylamido)hafnium (TEMAH)"], "series": [{"series": "on α-cristobalite SiO₂(101) with 4.9 single silanols per nm²: first SiMe₃(NMe₂) binds at O–H and loses NMe₂ as HNMe₂; and in this step HfL₄ displaces the grafted silyl group, which leaves with L", "what_changes": "the ligand L", "here": "NEtMe"}], "method": {"slab": "The slab was cut from the bulk crystal, with two sheets of tetrahedra. Its lowest layers are held at the bulk's places, and their cut bonds are capped with H. Its top was annealed with the learned potential PET-MAD-S 1.6, and r²SCAN+rVV10 then chose among several forms. The cell has r²SCAN+rVV10's own lattice constants. For this record DFT relaxed all but the 40 held atoms of the slab's 124 (Si₃₃C₃H₂₄O₆₄), in a periodic cell of 12.86 by 12.86 Å at 99° (1.63 nm²) that is 30 Å high.", "dft": "Plane-wave PAW DFT in our DFT code, with a cutoff of 540 eV (around which the plane waves fade out), the Γ point alone, Gaussian smearing of 0.01 eV and a dipole correction. Each gas is one molecule in a box, at the same cutoff. Structures were converged on r²SCAN+rVV10's own forces, to 0.03 eV/Å unless a doubt says otherwise, by our optimiser, in which a learned potential only chooses the next point. Each energy is then a single point with a search for lower electronic states, magnetic ones included. The values in HSE06-D3(BJ), rev-vdW-DF2, RPBE and ωB97M-V are such single points on r²SCAN+rVV10's structures, and not those methods' own minima or saddles. RPBE has no dispersion term, so can put a state that dispersion binds, as it does a large adsorbed molecule, far too high.", "search": "Paths were searched with the potential PET-MAD (PET-MAD-S 1.6, learned from r²SCAN without spin), with D3(BJ) added. From 2 choices of reacting atoms it relaxed 335 poses with the bonds half made, tried to climb from 42 of them to saddles, and drove the bonds from 20 other starts, and found 12 paths, repeats included. A second learned potential made 187 further searches for saddles and relaxed 200 poses of the adsorbed gas. 4 of the lowest paths were then tried in DFT. The record gives one that runs downhill from the gas if there is one, and otherwise the lowest, preferring those without side reactions. Each saddle has a negative curvature in DFT, and was followed down on both sides. A lower path, or another reaction altogether, may exist. Any barrier between the gas and the path's start wasn't searched for in DFT.", "zero_point_terms": "They are harmonic, from the vibrations of 16 atoms at and around the reacting bonds, with all the others held. Each is for r²SCAN+rVV10's own states, and needn't suit a method whose value is between others. None is given for a value whose free molecule isn't wholly among those atoms.", "warnings": "The optimiser's points go through the program's interface for dynamics, which can warn of a trajectory's energy whenever the search jumps to an unrelated structure. A real change of electronic state at a given structure shows against its single point, and is then listed as a doubt."}, "known_errors": ["This sort of step hasn't been checked against measurements. Where 17 of our saddles' energies from the gas were set against experiments, mostly for small molecules on silicon and metals, r²SCAN+rVV10 was off by 0.38 eV on average (70% of their mean size), and too low in 16. On the same structures the error was 0.30 eV (55%) in rev-vdW-DF2, 0.28 eV (51%) in RPBE.", "In 97 random steps of this kind, searched with one potential, a second search with twice the tries found a path more than 0.1 eV lower, or one with no barrier, in 16, where barriers averaged 0.9 eV. Three slower ones hadn't ended, and neither search can find a mechanism that wasn't among its routes.", "On our structures, mostly of non-metals, VASP's single points repeated 133 of r²SCAN+rVV10's barriers to 0.008 eV on average (1% of their mean size), and 159 reaction energies to 0.012 eV (1%). A finer k-mesh moved such values by under 0.01 eV on average (under 1%), and by 0.17 eV at most.", "Energies are electronic ones, extrapolated to no smearing, with no zero-point, thermal or entropy terms and no spin–orbit coupling. They hold for this slab and coverage, and the slab's size wasn't varied for this case."], "doubts": ["Some of these results are doubtful; see the notes after them."], "reacting_bonds": {"site_and_mechanism": "across the silyl group's Si–O bond", "bonds_to_form": ["Hf125–O98", "Si112–N128"], "bonds_to_break": ["Si112–O98"], "bonds_free_to_break_or_stay": ["Hf125–N128"]}, "outcome": "One saddle was found on the path.", "values": [{"quantity": "barrier", "definition": "The energy of the saddle less that of the adsorbed complex. The path itself starts 0.42 eV above the latter, and no barrier between those two was calculated.", "eV": {"r²SCAN+rVV10": 2.32, "HSE06-D3(BJ)": 2.55, "rev-vdW-DF2": 2.41, "RPBE": 3.63, "ωB97M-V": 2.23}, "agreement": "The slab's 4 methods with dispersion span 0.32 eV, or 14% of r²SCAN+rVV10's value.", "zero_point_term_to_add_eV": {"r²SCAN+rVV10": -0.05}}, {"quantity": "saddle's energy from the gas", "definition": "The energy of the saddle less that of the reactants apart. It's negative where the saddle lies below the gas's level.", "eV": {"r²SCAN+rVV10": 1.17, "HSE06-D3(BJ)": 1.36, "rev-vdW-DF2": 1.42, "RPBE": 4.39, "ωB97M-V": 1.06}, "agreement": "The slab's 4 methods with dispersion agree on the sign, and span 0.36 eV, or 31% of r²SCAN+rVV10's value. RPBE, without dispersion, has the same sign as r²SCAN+rVV10."}, {"quantity": "reverse barrier, with further reactions", "definition": "The energy of the saddle less that of the path's end. It isn't that of the equation as written, since other bonds have changed too (in the path's end, H109–N164 formed).", "eV": {"r²SCAN+rVV10": 2.03, "HSE06-D3(BJ)": 2.14, "rev-vdW-DF2": 2.09, "RPBE": 2.48, "ωB97M-V": 2.07}, "agreement": "The slab's 4 methods with dispersion span 0.11 eV, or 5% of r²SCAN+rVV10's value.", "zero_point_term_to_add_eV": {"r²SCAN+rVV10": -0.08}}, {"quantity": "largest rise", "definition": "Each method's own largest rise from one state to a later one, between the reactants and the products, among the states that it calculated. In r²SCAN+rVV10 it's from the adsorbed complex to the saddle.", "eV": {"r²SCAN+rVV10": 2.32, "HSE06-D3(BJ)": 2.55, "rev-vdW-DF2": 2.41, "RPBE": 4.39, "ωB97M-V": 2.23}, "agreement": "The slab's 4 methods with dispersion span 0.32 eV, or 14% of r²SCAN+rVV10's value.", "zero_point_term_to_add_eV": {"r²SCAN+rVV10": -0.05}}, {"quantity": "adsorption energy", "definition": "The energy of the adsorbed complex less that of the reactants apart. It's negative where the gas binds, before it reacts. Only places near the reacting sites were searched.", "eV": {"r²SCAN+rVV10": -1.14, "HSE06-D3(BJ)": -1.19, "rev-vdW-DF2": -0.99, "RPBE": 0.75, "ωB97M-V": -1.17}, "agreement": "The slab's 4 methods with dispersion agree on the sign, and span 0.20 eV, or 18% of r²SCAN+rVV10's value. RPBE, without dispersion, has the opposite sign to r²SCAN+rVV10."}, {"quantity": "reaction energy, with further reactions", "definition": "The energy of the products apart less that of the reactants apart. It's negative where the step releases energy. The surface after was relaxed from this path's end, and may not be in its lowest form. It isn't that of the equation as written, since other bonds have changed too (in the surface after the step, H109–N164 formed).", "eV": {"r²SCAN+rVV10": -1.89, "HSE06-D3(BJ)": -1.86, "rev-vdW-DF2": -1.72, "RPBE": -0.96, "ωB97M-V": -2.0}, "agreement": "The slab's 4 methods with dispersion agree on the sign, and span 0.28 eV, or 15% of r²SCAN+rVV10's value. RPBE, without dispersion, has the same sign as r²SCAN+rVV10."}, {"quantity": "reaction energy to the lowest product found", "definition": "The same equation's energy, to the lowest product of a separate search over sites and conformers, which a learned potential proposed and DFT relaxed. No path to that product was calculated. This case's series take this value. Its route or site, before it relaxed: across the silyl group's Si–O bond. In it O98 is bonded to Si74 and Hf125; Hf125 is bonded to O98, N152, N164, N140 and O104.", "eV": {"r²SCAN+rVV10": -1.05, "HSE06-D3(BJ)": -0.99, "rev-vdW-DF2": -0.92, "RPBE": -0.01, "ωB97M-V": -1.08}, "agreement": "The slab's 4 methods with dispersion agree on the sign, and span 0.16 eV, or 15% of r²SCAN+rVV10's value."}, {"quantity": "reaction energy before anything leaves, with further reactions", "definition": "The energy of the path's end less that of the reactants apart. It isn't that of the equation as written, since other bonds have changed too (in the path's end, H109–N164 formed).", "eV": {"r²SCAN+rVV10": -0.86, "HSE06-D3(BJ)": -0.78, "rev-vdW-DF2": -0.67, "RPBE": 1.91, "ωB97M-V": -1.01}, "agreement": "The slab's 4 methods with dispersion agree on the sign, and span 0.34 eV, or 40% of r²SCAN+rVV10's value. RPBE, without dispersion, has the opposite sign to r²SCAN+rVV10."}, {"quantity": "desorption energy of what leaves, with further reactions", "definition": "The energy of the products apart less that of the path's end. It includes the surface's relaxation afterwards, and no barrier to it was searched for. It isn't that of the equation as written, since other bonds have changed too (in the surface after the step, H109–N164 formed; in the path's end, H109–N164 formed).", "eV": {"r²SCAN+rVV10": -1.03, "HSE06-D3(BJ)": -1.09, "rev-vdW-DF2": -1.06, "RPBE": -2.87, "ωB97M-V": -0.99}, "agreement": "The slab's 4 methods with dispersion agree on the sign, and span 0.10 eV, or 10% of r²SCAN+rVV10's value. RPBE, without dispersion, has the same sign as r²SCAN+rVV10."}], "notes": ["No rate is given, since the barrier or the vibrations that were calculated don't support one."], "states": {"about": "All of these are r²SCAN+rVV10's, unless a key names another method. An atom's number is its place in the cell, and a bonded neighbour is any atom within about 1.3 times the sum of the covalent radii, which at a saddle can be a mere contact. Energies count from the surface before the step, with any arriving gas far away. An imaginary wavenumber is from DFT's curvature along a direction that the optimiser's model gave, so its size is a lower limit. Stiff vibrations are the harmonic ones above 1300 cm⁻¹, of the atoms around the reacting bonds alone. A slab's gap and edges are those of the whole thin slab at its k-points, surface states and underside included, so they aren't the material's own. Where a molecule has no bound empty level, its LUMO is a state of its box. The dipole is the whole cell's, and is positive where its positive end is on top.", "in_order": [{"state": "the surface before the step", "is": "a minimum", "lengths_Å": {"Si112–O98": 1.67}, "stiff_vibrations_per_cm": [3078, 3815], "bonded_neighbours_Å": {"O98": "Si74 1.60, Si112 1.67", "Si112": "O98 1.67, C121 1.86, C117 1.86, C113 1.86"}, "bader_charges_e": {"O98": -1.69, "Si112": 3.05}, "gap_eV": {"r²SCAN+rVV10": 5.97, "HSE06-D3(BJ)": 6.82}, "band_edges_from_the_vacuum_eV": {"r²SCAN+rVV10": {"highest_filled": -7.32, "lowest_empty": -1.35}, "HSE06-D3(BJ)": {"highest_filled": -7.99, "lowest_empty": -1.17}}, "dipole_e_Å": 0.13}, {"state": "the arriving gas", "is": "a molecule of HfC₁₂H₃₂N₄", "lengths_Å": {"Hf125–N128": 2.04}, "bonded_neighbours_Å": {"Hf125": "N140 2.03, N128 2.04, N164 2.05, N152 2.05", "N128": "C129 1.45, C127 1.45, Hf125 2.04"}, "bader_charges_e": {"Hf125": 2.41, "N128": -1.27}, "homo_lumo_gap_eV": {"r²SCAN+rVV10": 4.32, "HSE06-D3(BJ)": 4.78}}, {"state": "the adsorbed complex", "is": "a minimum off the path, the lowest that was found with the gas whole, which may lie at another site", "energy_eV": -1.14, "lengths_Å": {"Hf125–N128": 2.1, "N128–H109": 1.66, "Hf125–H109": 2.85}, "stiff_vibrations_per_cm": [2529, 3078], "bonded_neighbours_Å": {"H109": "O105 1.03", "Hf125": "N164 2.02, N152 2.03, N140 2.03, N128 2.10, C165 2.86", "N128": "C129 1.46, C127 1.47, Hf125 2.10"}, "bader_charges_e": {"H109": 0.62, "Hf125": 2.4, "N128": -1.27, "sum over the atoms from the gas": 0.11}, "gap_eV": {"r²SCAN+rVV10": 3.82, "HSE06-D3(BJ)": 4.64}, "dipole_e_Å": 0.42}, {"state": "the path's start", "is": "a minimum", "energy_eV": -0.73, "lengths_Å": {"Hf125–O98": 6.33, "Si112–N128": 5.2, "Si112–O98": 1.66, "Hf125–N128": 2.03}}, {"state": "the saddle", "is": "a saddle", "energy_eV": 1.17, "lengths_Å": {"Hf125–O98": 2.45, "Si112–N128": 1.98, "Si112–O98": 2.1, "Hf125–N128": 2.28}, "angles_deg": {"Si112–O98–Hf125": 88, "N128–Hf125–O98": 65, "O98–Si112–N128": 77, "Hf125–N128–Si112": 96}, "imaginary_wavenumber_per_cm": 114, "stiff_vibrations_per_cm": [2653, 3046], "bonded_neighbours_Å": {"O98": "Si74 1.65, Si112 2.10, Hf125 2.45", "Si112": "C121 1.89, C117 1.90, C113 1.92, N128 1.98, O98 2.10", "Hf125": "N140 2.03, N152 2.05, N164 2.08, N128 2.28, O98 2.45", "N128": "C129 1.48, C127 1.49, Si112 1.98, Hf125 2.28"}, "bader_charges_e": {"O98": -1.62, "Si112": 2.95, "Hf125": 2.45, "N128": -1.4}, "gap_eV": {"r²SCAN+rVV10": 3.9, "HSE06-D3(BJ)": 4.65}, "dipole_e_Å": 0.54}, {"state": "the path's end", "is": "a minimum", "energy_eV": -0.86, "lengths_Å": {"Hf125–O98": 2.04, "Si112–N128": 1.81, "Si112–O98": 4.21, "Hf125–N128": 2.55}, "stiff_vibrations_per_cm": [1345, 1542, 2492, 3085], "bonded_neighbours_Å": {"O98": "Si74 1.62, Hf125 2.04", "Si112": "N128 1.81, C117 1.85, C113 1.86, C121 1.87", "Hf125": "N140 2.00, N152 2.07, N164 2.26, N128 2.55, O98 2.04", "N128": "C129 1.49, C127 1.50, Si112 1.81, Hf125 2.55"}, "bader_charges_e": {"O98": -1.54, "Si112": 2.99, "Hf125": 2.51, "N128": -1.48}, "gap_eV": {"r²SCAN+rVV10": 4.04, "HSE06-D3(BJ)": 4.82}, "dipole_e_Å": 1.13, "other_bonds_since_the_reactants": "H109–N164 formed, and O105–H109 parted"}, {"state": "the surface after the step", "is": "a minimum", "lengths_Å": {"Hf125–O98": 1.97}, "stiff_vibrations_per_cm": [1369, 3421], "bonded_neighbours_Å": {"O98": "Si74 1.61, Hf125 1.97", "Hf125": "O98 1.97, O105 2.07, N152 2.07, N140 2.07, N164 2.35"}, "bader_charges_e": {"O98": -1.52, "Hf125": 2.59}, "gap_eV": {"r²SCAN+rVV10": 3.79, "HSE06-D3(BJ)": 4.51}, "band_edges_from_the_vacuum_eV": {"r²SCAN+rVV10": {"highest_filled": -4.64, "lowest_empty": -0.85}, "HSE06-D3(BJ)": {"highest_filled": -5.26, "lowest_empty": -0.75}}, "dipole_e_Å": 0.67, "other_bonds_since_the_reactants": "O105–Hf125 and H109–N164 formed, and O105–H109 parted"}, {"state": "the leaving gas", "is": "a molecule of SiC₆H₁₇N", "lengths_Å": {"Si112–N128": 1.73}, "stiff_vibrations_per_cm": [3075], "bonded_neighbours_Å": {"Si112": "N128 1.73, C121 1.87, C117 1.87, C113 1.87", "N128": "C129 1.45, C127 1.45, Si112 1.73"}, "bader_charges_e": {"Si112": 3.02, "N128": -1.54}, "homo_lumo_gap_eV": {"r²SCAN+rVV10": 4.63, "HSE06-D3(BJ)": 4.98}}]}, "structures": {"about": "Positions in Å of the reacting groups and the atoms that hold them, with the vacuum along +z. The slab is periodic in its plane, so two bonded atoms may be printed a cell apart. The minima and saddles are r²SCAN+rVV10's.", "the path's start": "Si74 1.16 10.56 12.37; O98 1.16 11.17 13.85; H109 1.69 15.30 15.04; Si112 0.70 10.72 15.38; C113 -0.27 12.15 16.06; H114 0.26 13.10 15.93; H115 -1.22 12.23 15.52; H116 -0.51 12.04 17.12; C117 -0.38 9.20 15.29; H118 -0.59 8.83 16.30; H119 0.11 8.39 14.75; H120 -1.34 9.40 14.81; C121 2.27 10.32 16.30; H122 2.08 10.06 17.34; H123 2.97 11.15 16.27; H124 2.75 9.46 15.82; Hf125 1.70 15.82 18.10; C126 3.38 12.46 19.16; C127 2.00 12.88 18.65; N128 1.52 14.14 19.21; C129 1.13 14.04 20.60; H130 4.12 13.24 18.93; H131 3.38 12.30 20.24; H132 3.70 11.53 18.69; H133 1.27 12.08 18.85; H134 2.05 12.98 17.56; H135 0.33 13.29 20.74; H136 1.96 13.76 21.25; H137 0.75 15.00 20.95; C138 -0.69 18.65 16.49; C139 0.04 17.35 16.15; N140 -0.04 16.30 17.15; C141 -1.37 15.74 17.29; H142 -0.30 19.07 17.42; H143 -1.76 18.50 16.60; H144 -0.54 19.37 15.69; H145 -0.32 16.97 15.18; H146 1.10 17.59 15.99; H147 -1.36 14.89 17.97; H148 -1.76 15.38 16.32; H149 -2.10 16.47 17.67; C150 1.75 19.78 19.38; C151 1.19 18.45 19.89; N152 1.96 17.29 19.48; C153 3.24 17.17 20.14; H154 1.80 19.78 18.29; H155 2.75 19.97 19.77; H156 1.11 20.61 19.69; H157 1.13 18.48 20.99; H158 0.17 18.32 19.52; H159 3.75 16.24 19.84; H160 3.13 17.13 21.23; H161 3.94 17.99 19.90; C162 4.10 17.75 15.42; C163 4.01 17.00 16.74; N164 3.22 15.76 16.70; C165 3.93 14.70 16.00; H166 4.71 18.65 15.54; H167 3.12 18.05 15.06; H168 4.58 17.14 14.66; H169 3.56 17.68 17.48; H170 5.02 16.78 17.11; H171 4.91 14.49 16.47; H172 4.12 14.94 14.95; H173 3.36 13.77 16.01", "the saddle": "Si74 1.10 10.57 12.89; O98 1.00 10.79 14.52; H109 1.26 14.54 14.95; Si112 0.62 9.17 15.80; C113 -0.63 9.45 17.23; H114 -0.53 10.35 17.84; H115 -1.64 9.43 16.84; H116 -0.53 8.60 17.92; C117 -0.75 8.63 14.60; H118 -1.14 7.71 15.06; H119 -0.48 8.39 13.59; H120 -1.57 9.35 14.56; C121 1.57 7.53 15.82; H122 0.86 6.71 15.72; H123 2.18 7.35 16.70; H124 2.24 7.46 14.95; Hf125 1.06 12.22 16.50; C126 4.53 10.66 16.86; C127 3.37 10.02 16.12; N128 2.03 10.18 16.76; C129 2.15 9.69 18.15; H130 4.37 11.73 17.03; H131 4.71 10.18 17.83; H132 5.44 10.57 16.27; H133 3.58 8.95 16.00; H134 3.30 10.43 15.11; H135 2.53 8.66 18.16; H136 2.85 10.30 18.71; H137 1.21 9.72 18.67; C138 -2.60 14.08 17.55; C139 -1.29 14.06 16.77; N140 -0.88 12.75 16.25; C141 -1.96 12.02 15.62; H142 -2.60 13.37 18.38; H143 -3.45 13.85 16.90; H144 -2.77 15.08 17.96; H145 -1.38 14.79 15.96; H146 -0.49 14.43 17.42; H147 -2.66 11.59 16.35; H148 -1.56 11.21 15.02; H149 -2.54 12.67 14.95; C150 -0.38 13.56 20.34; C151 -0.11 12.34 19.45; N152 1.01 12.51 18.53; C153 2.25 12.73 19.25; H154 -0.54 14.45 19.73; H155 0.43 13.75 21.03; H156 -1.29 13.39 20.93; H157 0.07 11.47 20.10; H158 -1.00 12.12 18.86; H159 3.11 12.67 18.57; H160 2.40 11.98 20.04; H161 2.29 13.71 19.72; C162 2.40 16.46 16.41; C163 2.34 15.09 17.09; N164 2.18 13.95 16.18; C165 3.38 13.72 15.39; H166 2.60 17.22 17.16; H167 1.46 16.70 15.91; H168 3.20 16.51 15.66; H169 1.51 15.08 17.80; H170 3.26 14.95 17.67; H171 4.29 13.70 16.01; H172 3.53 14.48 14.61; H173 3.31 12.75 14.87", "the path's end": "Si74 1.09 10.70 12.77; O98 1.14 11.09 14.34; H109 1.22 13.99 15.08; Si112 -0.62 8.11 16.74; C113 -1.81 8.76 18.02; H114 -1.86 9.85 17.96; H115 -2.80 8.37 17.79; H116 -1.56 8.47 19.04; C117 -1.34 8.34 15.05; H118 -1.91 7.44 14.81; H119 -0.61 8.47 14.26; H120 -2.03 9.18 15.02; C121 -0.29 6.30 17.07; H122 -1.24 5.76 16.94; H123 0.05 6.10 18.09; H124 0.41 5.85 16.37; Hf125 0.92 11.52 16.32; C126 3.27 9.24 15.97; C127 1.95 8.50 15.92; N128 0.94 9.03 16.87; C129 1.44 8.76 18.25; H130 3.17 10.29 15.65; H131 3.73 9.22 16.96; H132 3.96 8.78 15.27; H133 2.14 7.44 16.14; H134 1.54 8.55 14.91; H135 1.69 7.70 18.36; H136 2.32 9.36 18.46; H137 0.68 9.01 18.98; C138 -2.67 12.42 18.49; C139 -1.52 12.97 17.65; N140 -0.98 12.05 16.65; C141 -1.94 11.77 15.59; H142 -2.35 11.59 19.12; H143 -3.50 12.07 17.86; H144 -3.06 13.20 19.14; H145 -1.87 13.87 17.13; H146 -0.72 13.28 18.32; H147 -2.75 11.11 15.93; H148 -1.44 11.27 14.76; H149 -2.37 12.70 15.20; C150 1.22 12.91 20.23; C151 1.17 11.65 19.37; N152 1.93 11.70 18.13; C153 3.35 11.78 18.38; H154 0.80 13.78 19.71; H155 2.24 13.16 20.53; H156 0.64 12.76 21.15; H157 1.54 10.82 20.00; H158 0.12 11.41 19.15; H159 3.92 11.62 17.47; H160 3.67 11.03 19.11; H161 3.66 12.76 18.78; C162 2.01 16.01 16.63; C163 1.50 14.62 16.98; N164 1.72 13.59 15.94; C165 3.15 13.53 15.56; H166 1.76 16.70 17.45; H167 1.54 16.38 15.72; H168 3.09 16.04 16.50; H169 0.42 14.67 17.15; H170 1.97 14.27 17.90; H171 3.78 13.62 16.44; H172 3.40 14.33 14.86; H173 3.37 12.59 15.07"}, "notes_on_the_results": {"doubts": ["The path's start lies 0.42 eV above the adsorbed complex. No path up to it was converged, so a higher saddle may lie there. Or a much easier way may start from that complex.", "What leaves is still bonded at the path's end (Hf125–N128), yet its leaving costs little or nothing. The surface's rearrangement afterwards probably hides that cost, so the desorption energy and the largest rise may be far too low.", "By the path's end, H109–N164 formed, and O105–H109 parted too. The equation doesn't show that, and the energies include it."]}, "run_times": ["search for the lowest product with the learned potential PET-MAD and D3(BJ), 2 runs (134 to 173 atoms): 604 to 1,210 s each on 16 vCPUs (AMD EPYC).", "first guesses at the step's saddles with the learned potential PET-MAD and D3(BJ), 2 runs (134 to 173 atoms): 273 to 2,085 s each on 16 vCPUs (AMD EPYC, Intel Xeon).", "relaxations with a learned potential, and not DFT, 3 runs (124 to 173 atoms): 30 to 37 s each on one shared H100.", "checks of the proposed structures with the learned potential PET-MAD and D3(BJ), 3 runs (134 to 173 atoms): 56 to 530 s each on 8 vCPUs (AMD EPYC).", "r²SCAN+rVV10 relaxation in our DFT code, with the learned potential PET-MAD choosing the steps, 15 runs (112 to 173 atoms): 32 to 332 s each on 16 vCPUs (AMD EPYC, AMD EPYC 9755, Intel Xeon, Intel Xeon 6975P-C).", "r²SCAN+rVV10 single point in our DFT code, with a search for lower electronic states, 18 runs (112 to 173 atoms): 43 to 328 s each on 16 vCPUs (AMD EPYC, AMD EPYC 9755, Intel Xeon).", "r²SCAN+rVV10 relaxation of a molecule in our DFT code, with the learned potential PET-MAD choosing the steps, 2 runs (22 to 25 atoms): 37 to 116 s each on 8 vCPUs (AMD EPYC, AMD EPYC 9755).", "r²SCAN+rVV10 single point of a molecule in our DFT code, with a search for lower electronic states, 2 runs (22 to 25 atoms): 52 to 86 s each on 8 vCPUs (AMD EPYC, AMD EPYC 9755).", "search for the step's paths with the learned potential PET-MAD and D3(BJ) (173 atoms): 20,238 s on 16 vCPUs (AMD EPYC).", "searches for saddles and their ends with a learned potential, and not DFT, 3 runs (173 atoms): 30 to 764 s each on one shared H100.", "turning groups about their bonds, with no energies: 3 s on 4 vCPUs (AMD EPYC).", "r²SCAN+rVV10 relaxation of a molecule in our DFT code, with the learned potential PET-MAD choosing the steps (49 atoms): 60 s on 16 vCPUs (AMD EPYC).", "r²SCAN+rVV10 single point of a molecule in our DFT code, with a search for lower electronic states (49 atoms): 68 s on 16 vCPUs (AMD EPYC).", "r²SCAN+rVV10 search for saddles and their ends in our DFT code, with the learned potential PET-MAD choosing the steps (173 atoms): 2,730 s on 16 vCPUs (Intel Xeon).", "rev-vdW-DF2 single point in our DFT code, with a search for lower electronic states, 2 runs (124 to 148 atoms): 45 to 130 s each on 16 vCPUs (AMD EPYC, Intel Xeon).", "RPBE single point in our DFT code, with a search for lower electronic states, 2 runs (124 to 148 atoms): 31 to 141 s each on 16 vCPUs (AMD EPYC, Intel Xeon).", "HSE06-D3(BJ) single point in our DFT code, with a search for lower electronic states, 2 runs (124 to 148 atoms): 212 to 249 s each on 16 vCPUs (AMD EPYC).", "ωB97M-V single point in our DFT code, with a search for lower electronic states, 2 runs (124 to 148 atoms): 459 to 1,224 s each on 16 vCPUs (AMD EPYC, Intel Xeon).", "rev-vdW-DF2 single point of a molecule in our DFT code, with a search for lower electronic states (49 atoms): 34 s on 16 vCPUs (AMD EPYC).", "RPBE single point of a molecule in our DFT code, with a search for lower electronic states (49 atoms): 22 s on 16 vCPUs (AMD EPYC).", "HSE06-D3(BJ) single point of a molecule in our DFT code, with a search for lower electronic states (49 atoms): 12 s on one H200.", "ωB97M-V single point of a molecule in our DFT code, with a search for lower electronic states (49 atoms): 25 s on one H200.", "rev-vdW-DF2 single point of a molecule in our DFT code, with a search for lower electronic states (25 atoms): 52 s on 8 vCPUs (AMD EPYC 9755).", "RPBE single point of a molecule in our DFT code, with a search for lower electronic states (25 atoms): 34 s on 8 vCPUs (AMD EPYC 9755).", "HSE06-D3(BJ) single point of a molecule in our DFT code, with a search for lower electronic states (25 atoms): 61 s on 16 vCPUs (Intel Xeon).", "ωB97M-V single point of a molecule in our DFT code, with a search for lower electronic states (25 atoms): 117 s on 16 vCPUs (Intel Xeon).", "rev-vdW-DF2 single points on 4 structures in our DFT code, with a search for lower electronic states (173 atoms): 708 s on 16 vCPUs (Intel Xeon).", "RPBE single points on 4 structures in our DFT code, with a search for lower electronic states (173 atoms): 286 s on 16 vCPUs (Intel Xeon).", "HSE06-D3(BJ) single points on 4 structures in our DFT code, with a search for lower electronic states (173 atoms): 2,145 s on 16 vCPUs (Intel Xeon).", "a run of our DFT code that needed more memory (148 atoms): 1,423 s on 16 vCPUs (Intel Xeon).", "ωB97M-V single points on 4 structures in our DFT code, with a search for lower electronic states (173 atoms): 3,450 s on 32 vCPUs (AMD EPYC 9755).", "r²SCAN+rVV10 force constants by finite differences in our DFT code, 6 runs (49 to 173 atoms): 466 to 1,859 s each on 16 vCPUs (AMD EPYC).", "r²SCAN+rVV10 force constants by finite differences in our DFT code (25 atoms): 727 s on 8 vCPUs (Intel Xeon)."]}